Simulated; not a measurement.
{"formula": "RbMnH3", "space_group": "P6_3/mmc", "property": "band gap", "method": {"name": "HSE06, without phonons or spin–orbit coupling", "program": "dft", "known_error": "In our tests on 44 magnetic insulators of 3d metals, HSE06 missed the measured gap, mostly an edge of absorption, by 0.7 eV on average, and was usually too wide."}, "notes": ["Whether the gap is direct is judged in the zone of the magnetic cell, which is twice as large as the crystal's primitive cell and folds its bands.", "The remaining notes are on the crystal's structure and ground state.", "r²SCAN can choose the wrong magnetic order, or give one to a crystal that really has none."], "caution": "The crystal's structure or ground state is in some doubt; see the notes after the results.", "values": {"band_gap_eV": 2.36, "gap_type": "direct", "least_direct_gap_eV": 2.36}, "structure": {"cell": {"a": 6.076, "c": 5.124}, "sites": [["Rb", "2c", "1/3", "2/3", 0.25], ["Mn", "2a", 0, 0, 0], ["H", "6h", 0.8648, 0.7296, 0.25]], "relaxed_in": "r²SCAN", "starting_structure": "a calculated one, made by putting other elements into a structure from the Materials Project or the Crystallography Open Database and relaxing it with the learned potential PET-OMat"}, "ground_state": {"method": "r²SCAN", "program": "dft", "energy_above_hull_meV_per_atom": 21, "band_gap_eV": 1.15, "magnetic_order": "antiferromagnetic"}, "notes_on_the_results": {"notes": ["The remaining notes are on the crystal's structure and ground state.", "Against the structure on which the magnetic orders were first compared, the lowest one's relaxation strains the crystal by up to 3.1% and shifts atoms by up to 0.07 Å."]}, "run_times": {"this_property": ["HSE06 single point with band energies (20 atoms, 24 k-points, bands at 6 k-points, spin-polarised): 28 s on 16 vCPUs (AMD EPYC)."]}}